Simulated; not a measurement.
{"formula": "La2Mo2O7", "space_group": "Pnnm", "property": "band gap and magnetic moments under pressure", "method": {"name": "r²SCAN+U (U = 2.7 eV on Mo), from cells of slightly less and more volume with the shape and atoms relaxed, at 0 K", "program": "dft", "known_error": "In our tests of r²SCAN on nine mostly stiff crystals without moments, the gap's dE/d ln V was on average 1.0 eV from the measured one and its dE/dP 7 meV per GPa, though a soft crystal's error per GPa can be many times that, and those tests say nothing of a magnet's slopes."}, "notes": ["The remaining notes are on the crystal's structure and ground state.", "A real form can lie above another if it is made at high pressure or temperature. DFT can also misrank two forms, as r²SCAN puts rutile above anatase, and hcp Co above bcc.", "The gap in r²SCAN+U may be too narrow, but a U on Mo or W can also open a gap in a crystal that is really a metal.", "r²SCAN+U can choose the wrong magnetic order, or give one to a crystal that really has none."], "caution": "Some of these results are doubtful; see the notes after them.", "structure": {"cell": {"a": 6.041, "b": 12.413, "c": 3.929}, "sites": [["La", "4g", 0.3974, 0.3445, 0], ["Mo", "4g", 0.3111, 0.0534, 0], ["O", "2a", 0, 0, 0], ["O", "4g", 0.1461, 0.201, 0], ["O", "4g", 0.2295, 0.5437, 0], ["O", "4g", 0.3882, 0.8839, 0]], "relaxed_in": "r²SCAN+U (U = 2.7 eV on Mo)", "starting_structure": "a measured one from the Crystallography Open Database"}, "values": {"gap_slope_with_pressure_meV_per_GPa": null, "gap_slope_with_log_volume_eV": null, "least_direct_gap_slope_with_log_volume_eV": null, "log_moment_slope_with_log_volume": 2.77, "hydrostatic_bulk_modulus_GPa": 128}, "ground_state": {"method": "r²SCAN+U", "program": "dft", "energy_above_hull_meV_per_atom": 67, "band_gap_eV": 1.2, "magnetic_order": "antiferromagnetic"}, "notes_on_the_results": {"notes": ["With 2% less and more volume (steps of 0.02 in ln V), and the shape and atoms relaxed, in the same magnetic order, the pressure changes by +2.77 and −2.36 GPa, which is a bulk modulus of 128 GPa. Each 1% of volume changes a by 0.22%, b by 0.59% and c by 0.19%.", "The r²SCAN+U gap changes by −67 meV when squeezed and by +10 meV when stretched. Those make no single slope. The squeezed side alone gives a dE/d ln V of 3.34 eV and the stretched side 0.51, and neither counts as a result.", "The least direct gap changes by −20 meV when squeezed and by +1 meV when stretched. Those make no single slope. The squeezed side alone gives a dE/d ln V of 0.98 eV and the stretched side 0.07, and neither counts as a result.", "The integral of the spin density's size, which is 0.29 μB per atom, changes by −5.22% when squeezed and by +5.87% when stretched, so d ln m/d ln V is 2.77.", "The remaining notes are on the crystal's structure and ground state.", "The crystal lies 67 meV per atom above another structure of this formula, one built by analogy with a form of Sm₂Mo₂O₇, in space group I4_1/a.", "A U works against bonds between atoms of Mo or W, and favours moments in their place: in our tests with r²SCAN, it removed the pairs of MoO₂'s measured structure, and took the real La₂Mo₂O₇ from 9 to 67 meV per atom above the hull. This crystal has such bonds, so its energy above the hull is probably too high. Here such atoms have moments and lie near enough to bond, so those moments, the structure and any gap may be false."]}, "run_times": {"this_property": ["r²SCAN+U relaxation in a fixed cell, 6 runs (44 atoms, 72 k-points, spin-polarised): from 6.2 min (8 steps) to 21 min (10 steps) on 16 vCPUs, summing to 71 min.", "r²SCAN+U single point with band energies, 3 runs (44 atoms, 72 k-points, bands at 36 k-points, spin-polarised): 1.7 to 2.9 min each on 16 vCPUs (AMD EPYC), summing to 6.3 min.", "Together these used 21 vCPU-hours."]}}